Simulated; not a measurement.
{"formula": "Cu3Fe2(SeO3)6", "space_group": "P2_1/c", "property": "magnetic ground state among collinear orders", "method": {"name": "r²SCAN+U (U = 2.5 eV on Fe)", "program": "dft", "known_error": "On oxides and halides with a U in our tests, it told rightly whether a magnet has a net moment or is an antiferromagnet in 158 of 184, missed measured ordered moments by 0.3 μB on average, and gave an order to 10 of 11 that really have none. Its competing phases and elements may have used one too. Put on one zero, their energies agreed within 0.13 meV per atom in nine of ten, but about one magnetic run in fifty ended in another state."}, "notes": ["The moments are spins alone, and a site's is that within a sphere whose radius is about 0.4 of its atom's shortest bond.", "A label such as Cu1 counts that element's sites, in the structure's order.", "A real form can lie above another if it is made at high pressure or temperature. DFT can also misrank two forms, as r²SCAN puts rutile above anatase, and hcp Co above bcc.", "r²SCAN binds monovalent Cu in oxides too weakly against divalent Cu and the metal, by about 0.1 eV for each Cu atom in our test against measurement. So it makes Cu₂O unstable against CuO and Cu, though the real one is stable."], "caution": "Some of these results are doubtful; see the notes after them.", "values": {"magnetic_order": "antiferromagnetic", "kind_of_order_is_decided_in_this_method": true, "net_moment_μB_per_formula_unit": 0.0, "site_moments_μB": {"Cu1": [0.67, -0.67], "Cu2": [0.67, -0.67], "Fe": [4.0, -4.0], "O1": [0.08, -0.08], "O2": [0.08, -0.08], "O5": [0.09, -0.09], "O6": [0.07, -0.07], "O7": [0.06, -0.06], "O8": [0.09, -0.09], "O9": [0.08, -0.08]}, "list_of_orders": [{"order": "the ground state's order (spins opposed in all of the Cu2–Cu2 pairs at 3.04 Å and none of the Cu1–Cu2 pairs at 3.30 Å)", "energy_meV_per_magnetic_atom": -20}, {"order": "spins opposed in all of the Cu2–Cu2 pairs at 3.04 Å, half of the Cu1–Cu2 pairs at 3.30 Å and all of the Cu2–Fe pairs at 3.79 Å", "energy_meV_per_magnetic_atom": -17.0}, {"order": "spins opposed in all of the Cu2–Cu2 pairs at 3.04 Å, half of the Cu1–Cu2 pairs at 3.30 Å and none of the Cu2–Fe pairs at 3.79 Å", "energy_meV_per_magnetic_atom": -16.9}, {"order": "Cu opposed to Fe (spins opposed in none of the Cu2–Cu2 pairs at 3.04 Å, none of the Cu1–Cu2 pairs at 3.30 Å and all of the Cu2–Fe pairs at 3.79 Å)", "energy_meV_per_magnetic_atom": -10.3}, {"order": "parallel spins", "energy_meV_per_magnetic_atom": 0}]}, "structure": {"cell": {"a": 5.418, "b": 18.953, "c": 9.151, "beta": 123.9}, "sites": [["Cu", "2a", 0, 0, 0], ["Cu", "4e", 0.2925, 0.0116, 0.6789], ["Fe", "4e", 0.2719, 0.1566, 0.2395], ["Se", "4e", 0.0369, 0.7211, 0.0609], ["Se", "4e", 0.2373, 0.5961, 0.8591], ["Se", "4e", 0.4255, 0.6166, 0.4736], ["O", "4e", 0.013, 0.714, 0.2393], ["O", "4e", 0.0716, 0.1935, 0.9929], ["O", "4e", 0.0762, 0.5781, 0.3881], ["O", "4e", 0.1283, 0.5368, 0.9558], ["O", "4e", 0.2986, 0.5389, 0.7351], ["O", "4e", 0.3299, 0.0566, 0.8774], ["O", "4e", 0.4083, 0.1092, 0.471], ["O", "4e", 0.4119, 0.7298, 0.162], ["O", "4e", 0.4751, 0.5933, 0.3092]], "relaxed_in": "r²SCAN+U (U = 2.5 eV on Fe)", "starting_structure": "a measured one from the Crystallography Open Database"}, "ground_state": {"method": "r²SCAN+U", "program": "dft", "energy_above_hull_meV_per_atom": 6}, "notes_on_the_results": {"notes": ["By their coarse meshes of k-points, the list's energies can be several meV off.", "The crystal lies 6 meV per atom above another structure of this formula, a measured one (COD 1558109) in space group P2_1/c too but with its atoms arranged differently.", "Spins are opposed in all of the Cu2–Cu2 pairs at 3.06 Å and in none of the Cu1–Cu2 pairs at 3.29 Å.", "This is the lowest state found from 27 collinear starts. The list's distances and energies, per Cu or Fe atom, are from rougher runs with fewer k-points, on the structure relaxed from parallel spins. With the two compared states relaxed and with the full k-points, this state lies 21 meV per Cu or Fe atom below parallel spins. The list leaves out further states, from −15.5 up.", "The crystal has moments on Cu, which has no U, and in our tests on such compounds the gap in r²SCAN+U was typically a third of HSE06's."]}}